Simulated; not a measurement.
{"formula": "CrNi2Si3", "space_group": "Pmc2_1", "property": "orbital make-up of the electronic states", "method": {"name": "r²SCAN, with Löwdin's projections of the states", "program": "our DFT code", "known_error": "In our tests on 61 crystals, our DFT code and VASP agreed within 0.05 eV on a centre and 1 point on a share nine times in ten, but another choice of orbitals often changes a share by 10 to 60% of itself, and typically moves a centre by 0.1 eV, or by 0.3 for an early metal's d and 0.7 for a metal's p."}, "notes": ["Our DFT code projects the states on free atoms' orbitals, made orthogonal by Löwdin's method, and our own script averages over energy, so counts and shares are approximate.", "A shell's centre is the mean energy of the middle 80% of its filled states, over all its element's atoms, and its marks are the means around their 10% and 90% points. Its count includes its share of the bonds, so a formally empty shell has one too.", "Energies are from the Fermi level, and states are counted down to −12 eV, or −17 for Cr 3d and Si 3p. A shell may have gaps between its marks, so its centre is a mean and needn't be a level. Weight in a distant band can pull a mark far out, and the centre too.", "Densities of states are of both spins, and are converged to about 5%, except beside narrow peaks and in dips. Those at the Fermi level are averaged over about 0.1 eV, so beside a steep edge they take in its tail.", "The rest of the states lies in shells that aren't named, such as most elements' outer s, or in no orbital, as between the atoms. Most metals' empty p shells aren't projected on, so their neighbours' counts and shares take in part of that weight.", "The remaining notes are on the crystal's structure and ground state.", "r²SCAN puts the magnetic metals Cr, Fe and Co too low in energy beside many of their compounds, so one that has been made can seem unstable, most of all where that element is among its competing phases."], "structure": {"cell": {"a": 3.33, "b": 8.426, "c": 5.096}, "sites": [["Cr", "2a", 0, 0.1041, 0], ["Ni", "2a", 0, 0.2145, 0.4982], ["Ni", "2b", 0.5, 0.4603, 0.5192], ["Si", "2a", 0, 0.3824, 0.8387], ["Si", "2b", 0.5, 0.0684, 0.6731], ["Si", "2b", 0.5, 0.2776, 0.1891]], "relaxed_in": "r²SCAN", "starting_structure": "a guess, made by putting other elements into a known structure and scaling its cell"}, "values": {"filled_shells": {"Cr 3d": {"electrons_per_atom": 5.6, "centre_eV": -2.22, "lower_mark_eV": -5.7, "upper_mark_eV": -0.7}, "Ni 3d": {"electrons_per_atom": 8.9, "centre_eV": -2.79, "lower_mark_eV": -4.6, "upper_mark_eV": -1.4}, "Si 3p": {"electrons_per_atom": 2.8, "centre_eV": -4.46, "lower_mark_eV": -9.0, "upper_mark_eV": -1.4}}, "states_at_the_fermi_level_per_eV_per_atom": 0.24, "mean_states_per_eV_per_atom_in_ranges_from_the_fermi_level": {"−1.5 to 0 eV": 0.62, "−0.3 to 0 eV": 0.22, "0 to 0.3 eV": 0.29, "0 to 1.5 eV": 0.41}, "shares_at_the_fermi_level_percent": {"Cr 3d": 42, "Ni 3d": 28, "Si 3p": 21, "the rest": 8}, "states_at_the_fermi_level_per_eV_per_atom_of_its_element": {"Cr 3d": 0.61, "Ni 3d": 0.2, "Si 3p": 0.1}}, "ground_state": {"method": "r²SCAN", "program": "our DFT code", "energy_above_hull_meV_per_atom": 58, "magnetic_order": "none"}, "notes_on_the_results": {"notes": ["Within 1.5 eV of the Fermi level the density of states, per eV and atom and averaged over about 0.1 eV, is highest (1.27) at −1.35 eV. Within 1.5 eV of the Fermi level it is lowest (0.22) at −0.20 eV."]}, "run_times": {"this_property": ["Our DFT code, r²SCAN single point with density of states (12 atoms, 385 k-points, 2,080-point k-mesh for the density of states): 54 s on 16 vCPUs (AMD EPYC)."]}}